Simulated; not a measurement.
{"step": "(CH3)3CNH2* → (CH3)3CNH* + H*", "face": "W(110)", "about": "Part of a network of reactions for the thermal atomic layer deposition of W on itself. The slab was cut from the crystal at rev-vdW-DF2's lattice (a = 3.172 Å), and is 6.7 Å thick, with its lowest 50% of atoms held. In rev-vdW-DF2's tests of this slab with Cl, CO and an adatom, a finer k-mesh than the energies' moved an energy of adsorption by up to 0.04 eV (2.1%), a wider cell (where the site was the same) by 0.010 eV (0.5%), and more held layers by 0.02 eV (0.8%), where the percentages are of those energies' mean size.", "method": "Plane-wave PAW DFT in our DFT code. rev-vdW-DF2 made the structures and vibrations, from starts that learned potentials proposed, and r²SCAN+rVV10, optB88-vdW and RPBE are single points on those structures. optB88-vdW is close kin to rev-vdW-DF2, so their agreement shows little, and RPBE has no dispersion, so it binds large fragments too weakly. A star marks what is adsorbed. Each fragment is alone in its cell on a clean face, where a film that grows is crowded and rough. Energies are electronic, with no zero-point energy unless they say so. The slab is W64, with its lowest 32 atoms held, in a cell of 1.14 nm² by 25 Å, with a dipole correction. Its k-mesh is 3×3 for structures and 3×3 for energies, which are extrapolated from a Gaussian smearing of 0.2 eV. Each energy had a search for lower electronic states. rev-vdW-DF2's also tested for a magnet, and the other methods have spin only where it found one. Wavenumbers are with the slab held still, so by the reduced mass the stretch of a bond to one of its atoms is too low, by up to about half where that atom is much the lighter. Reactants and products are each at their lowest found, and apart, from runs that aren't among those timed here. Free molecules and solids were relaxed in rev-vdW-DF2 too, in cells and meshes of their own, and each method has one cutoff for them and the slab. Atoms count as bonded within 1.22 times the sum of their covalent radii plus 0.1 Å, and hollows of different stacking aren't told apart.", "search": "The learned potential PET-MAD began 18 scans and 40 guesses with the bonds half made, and refined the lowest, which it also tried at 24 other places. Another learned potential climbed from 32 copies of the lowest tops. DFT tried 3 of the lowest paths, and a lower one may exist. Moves between sites and conformers are taken to be faster than the step. One calculator jumped between all these structures, which is the likely cause of any warning on its trajectory's energy.", "known_errors": ["Against 15 barriers of small molecules on Ru, Rh, Ir and NiAl, derived from measurements (three are those of functionals that match molecular beams, one of them RPBE), the mean absolute error was 0.41 eV (46% of the mean size) in rev-vdW-DF2, 0.50 (55%) in r²SCAN+rVV10, 0.35 (39%) in optB88-vdW and 0.16 (18%) in RPBE. On average rev-vdW-DF2 put the 7 from the gas 0.56 eV (77%) too low, the 5 splittings on the surface 0.29 eV (31%) too low and the 3 recombinations 0.28 eV (22%) too high. In rev-vdW-DF2, 29 differences between them of over 0.2 eV (0.87 on average) were 58% off, and 86% had the right sign. So rev-vdW-DF2 missed our pass mark (0.2 eV and 25%, with differences under 50% off and 85% right in sign). RPBE met it. Trends between faces are barely tested. No measured case had a halogen, a precursor or a large ligand, or was on Mo or a silicide.", "A random 162 steps were searched again on PET-MAD alone, about three times as hard and from another seed. In rev-vdW-DF2 its top was over 0.1 eV lower (about 14% of a typical barrier) in 24, and that much higher in 11. Only 10 of the lower ones were converged saddles that lead to the products, and those were at most 0.5 eV lower.", "As a test of the program alone, VASP made r²SCAN+rVV10 single points on the same structures for 1099 steps of smaller fragments without spin. Its barriers differed from our DFT code's by a mean 0.004 eV (0.6% of their mean size), and by at most 0.03."], "outcome": "The top is a saddle that was converged on DFT's forces, with a negative curvature along its mode. DFT relaxations from its two sides gave the structures before and after it. Those could stop at 0.05 eV/Å, so either may be a shelf and no true minimum.", "top_above_the_reactants_eV": {"rev-vdW-DF2": 0.78, "r²SCAN+rVV10": 0.77, "optB88-vdW": 0.86, "RPBE": 0.98, "range": "0.21 eV, 25% of their mean size (0.09 eV without RPBE)"}, "top_above_the_free_molecule_eV": {"rev-vdW-DF2": -0.63, "r²SCAN+rVV10": -0.83, "optB88-vdW": -0.6, "RPBE": 0.55, "range": "1.38 eV, 211% of their mean size (0.23 eV without RPBE)", "signs": "differ, but only by RPBE's"}, "reaction_energy_eV": {"rev-vdW-DF2": -0.87, "r²SCAN+rVV10": -1.02, "optB88-vdW": -0.81, "RPBE": -0.61, "range": "0.41 eV, 50% of their mean size (0.21 eV without RPBE)", "signs": "agree"}, "rates": {"about": "By transition-state theory, at kT/h over the highest in free energy of the top and the two sides, with no tunnelling, diffusion or count of equivalent paths. Where two fragments meet, a constant is per site, and is to be multiplied by both coverages. The adsorbate's atoms vibrate harmonically on a rigid slab, with imaginary modes and those under 50 cm⁻¹ raised to that, which understates the entropy of what is loosely bound.", "°C": [200, 300, 400], "forward": {"rev-vdW-DF2_zero_point_change_to_the_top_eV": -0.19, "rev-vdW-DF2_prefactor_over_the_top_at_300_°C_per_s": "3.2e+12", "log10_rate_constant_per_s": {"rev-vdW-DF2": [6.1, 7.3, 8.1], "r²SCAN+rVV10": [6.3, 7.4, 8.2], "optB88-vdW": [5.3, 6.6, 7.5], "RPBE": [4.0, 5.6, 6.6], "range": [2.3, 1.8, 1.6], "range_without_RPBE": [1.0, 0.8, 0.7]}}, "backward": {"rev-vdW-DF2_zero_point_change_to_the_top_eV": -0.02, "rev-vdW-DF2_prefactor_over_the_top_at_300_°C_per_s": "1.9e+13", "log10_rate_constant_per_s": {"rev-vdW-DF2": [-4.1, -1.1, 1.1], "r²SCAN+rVV10": [-5.6, -2.2, 0.1], "optB88-vdW": [-4.3, -1.2, 1.0], "RPBE": [-3.5, -0.5, 1.6], "range": [2.1, 1.7, 1.5], "range_without_RPBE": [1.5, 1.1, 1.0]}}, "from_the_gas": {"about": "Of an ideal gas that is trapped at every collision, and then either leaves or takes this step, on 15 sites a nm².", "collisions_per_site_and_s_at_10_Pa": [9400.0, 8600.0, 7900.0], "log10_chance_per_collision": {"rev-vdW-DF2": [0.0, 0.0, 0.0], "r²SCAN+rVV10": [0.0, 0.0, 0.0], "optB88-vdW": [0.0, 0.0, 0.0], "RPBE": [-9.2, -8.3, -7.6], "range": [9.2, 8.3, 7.6], "range_without_RPBE": [0.0, 0.0, 0.0]}}}, "in_rev-vdW-DF2": {"apart": {"(CH3)3CNH2*": "N to 1 W", "(CH3)3CNH*": "N to 2 W", "H*": "H to 3 W"}, "along_the_path": {"before": {"eV_against_the_top_on_the_structures_mesh": -0.78, "parting_N14–H16_Å": 1.03, "bonded": "N to 1 W"}, "top": {"eV_against_the_top_on_the_structures_mesh": 0.0, "parting_N14–H16_Å": 1.34, "bonded": "N to 2 W; H to 1 W"}, "after": {"eV_against_the_top_on_the_structures_mesh": -1.64, "parting_N14–H16_Å": 2.83, "bonded": "N to 2 W; H to 2 W"}}, "at_the_top": {"bonds_to_the_slab_Å": {"N14–W(s)": [2.27, 2.44], "H16–W(s)": [1.92]}, "own_bonds_Å": {"C1–C5": 1.52, "C5–C6": 1.53, "C5–C10": 1.53, "C5–N14": 1.52, "N14–H16": 1.34}, "bader_charge_e": -0.32, "bader_charges_e": {"C1": -0.02, "C5": 0.3, "C6": 0.02, "C10": 0.01, "N14": -1.04}, "work_function_eV": {"clean": 5.02, "with_it": 4.06}, "d_band_centre_of_the_bonded_atoms_when_clean_eV": 0.0, "largest_move_of_a_slab_atom_Å": 0.1, "wavenumbers_cm-1": "1291i 52 56 70 161 169 213 241 286 302 349 362 441 454 519 577 734 827 902 913 935 972 1016 1033 1153 1185 1211 1301 1333 1351 1374 1398 1425 1428 1439 1451 1459 1567 2740 2928 2934 2951 2995 2999 3002 3008 3017 3180", "structure_Å": "C1 0.00 0.00 3.00; H2 -1.03 0.03 2.61; H3 -0.01 -0.58 3.93; H4 0.66 -0.57 2.30; C5 0.56 1.40 3.24; C6 -0.38 2.17 4.18; H7 0.01 3.18 4.38; H8 -1.39 2.25 3.75; H9 -0.46 1.64 5.15; C10 1.97 1.32 3.83; H11 1.95 0.80 4.80; H12 2.64 0.77 3.15; H13 2.39 2.32 3.98; N14 0.65 2.19 1.95; H15 1.05 3.10 2.24; H16 -0.46 2.88 1.66; W(s) 1.91 1.85 0.09; W(s) -0.83 1.92 0.03"}}, "notes": ["No barrier was sought between the gas and its adsorbed state."], "run_times": ["a search for a fragment's poses with the learned potential PET-MAD (80 atoms): 362 s on 16 vCPUs (AMD EPYC).", "a search for a step's saddles with the learned potential PET-MAD (80 atoms): 1,029 s on 16 vCPUs (AMD EPYC).", "rev-vdW-DF2 search for a saddle and its ends in our DFT code, with the learned potential PET-MAD choosing the steps (80 atoms): 1,273 s on 16 vCPUs (AMD EPYC).", "rev-vdW-DF2 relaxation of a slab in our DFT code (64 atoms): 78 s on 16 vCPUs (Intel Xeon).", "rev-vdW-DF2 single point on a slab in our DFT code, with a search for lower electronic states, 3 runs (64 to 80 atoms): 122 to 330 s each on 16 vCPUs (AMD EPYC, Intel Xeon).", "r²SCAN+rVV10 single point on a slab in our DFT code, with a search for lower electronic states, 2 runs (64 to 80 atoms): 151 to 244 s each on 16 vCPUs (AMD EPYC, Intel Xeon).", "optB88-vdW single point on a slab in our DFT code, with a search for lower electronic states, 2 runs (64 to 80 atoms): 45 to 67 s each on 16 vCPUs (AMD EPYC).", "RPBE single point on a slab in our DFT code, with a search for lower electronic states, 2 runs (64 to 80 atoms): 29 to 54 s each on 16 vCPUs (AMD EPYC).", "searches for saddles and their ends with a learned potential, and not DFT (80 atoms): 15 s on one shared H100.", "rev-vdW-DF2 force constants of an adsorbate by finite differences in our DFT code, 3 runs (80 atoms): 1,145 to 2,643 s each on 16 vCPUs (Intel Xeon)."]}